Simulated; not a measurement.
{"formula": "Bi4Ti3O12", "space_group": "I4/mmm", "property": "lattice thermal conductivity", "of": {"temperature_K": 300}, "method": {"name": "harmonic phonons by finite displacements in r²SCAN", "program": "Our DFT code for the forces and phonopy 4.13 for the interpolation, with our own scripts for the force constants and sums", "known_error": "In our tests of r²SCAN, 11 of 136 crystals with a measured structure had an imaginary mode, and in 7 crystals whose lowest mode was at 20i to 73i cm⁻¹, VASP's lay within 9 cm⁻¹ of it."}, "notes": ["Wavevectors q are in the reciprocal axes of the conventional cell.", "The vibrations are calculated without spin–orbit coupling, which can shift them with such heavy atoms.", "The remaining notes are on the crystal's structure and ground state.", "The gap in r²SCAN is typically 20 to 30% too narrow, by our tests.", "With spin–orbit coupling a gap in r²SCAN is usually too narrow, so it needn't be nearer the real one than the gap without."], "structure": {"cell": {"a": 3.811, "c": 32.764}, "sites": [["Bi", "4e", 0, 0, 0.2886], ["Bi", "4e", 0, 0, 0.4332], ["Ti", "2a", 0, 0, 0], ["Ti", "4e", 0, 0, 0.128], ["O", "4c", 0, 0.5, 0], ["O", "4d", 0, 0.5, 0.25], ["O", "4e", 0, 0, 0.0598], ["O", "4e", 0, 0, 0.1822], ["O", "8g", 0, 0.5, 0.1156]], "relaxed_in": "r²SCAN", "starting_structure": "a calculated one from the Materials Project"}, "values": {"conductivity_W_per_m_K": null}, "ground_state": {"method": "r²SCAN", "program": "our DFT code", "energy_above_hull_meV_per_atom": 58, "magnetic_order": "none"}, "notes_on_the_results": {"notes": ["No conductivity was calculated, since the Boltzmann equation needs every phonon to be real.", "There are imaginary modes at 4 of the 4 wavevectors that were calculated. The lowest calculated mode is 229i cm⁻¹ at q = (1/2, 1/2, 0). It has 100% of its kinetic energy on O, and moves the atoms mostly perpendicular to c. O moves furthest. So the crystal would distort at 0 K, unless zero-point motion prevents it. Heat can make such a structure stable, which harmonic phonons can't show.", "The remaining notes are on the crystal's structure and ground state.", "The crystal lies 58 meV per atom above another structure of this formula, one from the Materials Project in space group Pc."]}, "run_times": {"this_property": ["Our DFT code, r²SCAN single point (19 atoms, 200 k-points): 18 s on 4 vCPUs (AMD EPYC).", "Our DFT code, r²SCAN single point, 56 runs: from 20 s (19 atoms, 200 k-points) to 98 s (38 atoms, 100 k-points) on 16 vCPUs (AMD EPYC), summing to 50 min.", "Our DFT code, r²SCAN DFPT permittivity and Born charges with their ground state (19 atoms, 81 k-points, 81-point k-mesh for the density and further k-points of its own for the field's response): 20 s on 16 vCPUs (AMD EPYC).", "phonopy, phonon spectrum and thermal properties from given force constants (19 atoms): 5 s on 4 vCPUs (AMD EPYC).", "phonopy, phonon density of states from given force constants (19 atoms): 3 s on 4 vCPUs (AMD EPYC).", "Together these used 14 vCPU-hours."]}}